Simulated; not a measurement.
{"formula": "C9H10ClCuNO3P", "space_group": "P-1", "property": "Bader charges", "method": {"name": "r²SCAN+rVV10, with Bader's analysis of the density", "program": "our DFT code", "known_error": "In our tests on over 100 crystals, our DFT code's and VASP's mean charges of an element differed by 0.01 e in the median, and by about 0.3 e at most, in perchlorates, where our DFT code's match a calculation with all the electrons."}, "notes": ["Sites are numbered by element in the order of the structure's list, and are given only where an element's atoms differ by 0.05 e or more.", "A Bader charge is not an oxidation state: in a salt it's usually smaller, and in an alloy it also counts how the atoms share the space.", "Our own script averages the atoms' charges, and gives any maximum of the density on a bond between two like atoms of a non-metal or metalloid to those atoms.", "The remaining notes are on the crystal's structure and ground state.", "r²SCAN+rVV10 puts Cu's and Ag's filled d levels too high, so such a compound's gap is typically 0.6 to 1.1 eV too narrow, and can close."], "values": {"mean_charges_e": {"N": -1.4, "H": 0.15, "Cu": 0.63, "C": 0.24, "P": 1.37, "O": -1.19, "Cl": -0.67}, "charges_of_unlike_sites_e": {"H1": 0.1, "H2": 0.06, "H3": 0.12, "H4": 0.12, "H5": 0.04, "H6": 0.11, "H7": 0.62, "H8": 0.13, "H9": 0.08, "H10": 0.08, "C1": 0.99, "C2": 0.06, "C3": 0.42, "C4": 1.62, "C5": -0.82, "C6": 0.01, "C7": -0.1, "C8": 0.02, "C9": -0.01, "O1": -1.23, "O2": -1.19, "O3": -1.15}, "mean_basin_volumes_Å3": {"N": 19.3, "H": 5.6, "Cu": 15.0, "C": 9.9, "P": 18.8, "O": 16.5, "Cl": 27.9}}, "structure": {"cell": {"a": 7.13, "b": 7.289, "c": 11.796, "alpha": 78.41, "beta": 86.89, "gamma": 68.19}, "sites": [["N", "2i", 0.0793, 0.2399, 0.4955], ["H", "2i", 0.1144, 0.4821, 0.7389], ["H", "2i", 0.1215, 0.6969, 0.3003], ["H", "2i", 0.1225, 0.8901, 0.8833], ["H", "2i", 0.1351, 0.2511, 0.049], ["H", "2i", 0.2182, 0.4448, 0.2754], ["H", "2i", 0.2345, 0.6618, 0.705], ["H", "2i", 0.2831, -0.0152, 0.3287], ["H", "2i", 0.3147, 0.448, 0.6381], ["H", "2i", 0.3582, 0.5213, 0.3645], ["H", "2i", 0.3446, 0.3519, 0.903], ["Cu", "2i", 0.3102, 0.0645, 0.59], ["C", "2i", 0.0398, 0.6711, 0.5775], ["C", "2i", 0.1842, 0.5591, 0.6705], ["C", "2i", 0.2578, 0.5692, 0.2895], ["C", "2i", 0.2625, 0.704, 0.0925], ["C", "2i", 0.282, 0.8634, 0.8901], ["C", "2i", 0.292, 0.216, 0.0712], ["C", "2i", 0.3595, 0.112, 0.1829], ["C", "2i", 0.3821, 0.7654, 0.9957], ["C", "2i", 0.4129, 0.2731, 0.9872], ["P", "2i", 0.3902, 0.9549, 0.7696], ["O", "2i", 0.0871, 0.7223, 0.0841], ["O", "2i", 0.2213, 0.0667, 0.2531], ["O", "2i", 0.3689, 0.6267, 0.1926], ["Cl", "2i", 0.4283, 0.8028, 0.4796]], "relaxed_in": "r²SCAN+rVV10", "starting_structure": "a measured one from the Crystallography Open Database"}, "ground_state": {"method": "r²SCAN+rVV10", "program": "our DFT code", "energy_above_hull_meV_per_atom": 311, "magnetic_order": "none"}, "notes_on_the_results": {"notes": ["The remaining notes are on the crystal's structure and ground state.", "Its volume ends 6% smaller than in the measured structure from which it began. The calculation leaves out thermal and zero-point expansion."]}, "run_times": {"this_property": ["Our DFT code, r²SCAN+rVV10 single point with Bader charges (52 atoms, 80 k-points): 29 s on 16 vCPUs (AMD EPYC)."]}}